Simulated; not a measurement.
{"series": "Exchange of X in BiX3 with H2O, in the gas", "what_changes": "the ligand X", "about": "These values are gathered from the members' own records, and the series may have further members that aren't given here. A pair of members is compared in the methods that have both. The methods disagree on it if two put it in opposite orders, each by more than any stated margin, and it's otherwise too close to tell if one is within that margin. Signs are counted likewise. A percentage is null where the mean size is within the margin. Agreement between methods doesn't show that they're right.", "quantities": [{"quantity": "the reaction's enthalpy at 298 K, in kJ/mol", "methods_and_checks": ["Single points, in Gaussian bases, on PBE0-D3(BJ) structures, with shared vibrational and spin–orbit terms. CCSD(T) is in a triple-zeta basis, with MP2's correction to quadruple zeta. A member may never have been made. The check that follows covers only the members that are marked as within it. On 30 measured exchange enthalpies (nearly all the mean, per ligand, of replacing all of a centre's halides, methyls or hydrides with HF or water), ωB97M-V is off by a mean of 5 kJ/mol (11%), and passes the marks that were set beforehand."], "members": [{"member": "BiH3 (X = H)", "ωB97M-V": 25.9, "PBE0-D3(BJ)": 30.9, "r²SCAN-D4": 17.2, "ωB97M(2)": 23.1, "CCSD(T)": 26.7}, {"member": "BiMe3 (X = Me)", "ωB97M-V": -36.8, "PBE0-D3(BJ)": -32.1, "r²SCAN-D4": -44.7, "ωB97M(2)": -38.5, "CCSD(T)": -32.6}, {"member": "BiEt3 (X = Et)", "ωB97M-V": -35.9, "PBE0-D3(BJ)": -30.9, "r²SCAN-D4": -43.2, "ωB97M(2)": -36.8, "CCSD(T)": -29.8}, {"member": "BiPh3 (X = Ph)", "ωB97M-V": -24.6, "PBE0-D3(BJ)": -19.4, "r²SCAN-D4": -31.8, "ωB97M(2)": -19.7, "CCSD(T)": -14.3}, {"member": "BiF3 (X = F)", "ωB97M-V": 27.5, "PBE0-D3(BJ)": 25.9, "r²SCAN-D4": 29.9, "ωB97M(2)": 26.0, "CCSD(T)": 22.0}, {"member": "BiCl3 (X = Cl)", "ωB97M-V": 55.0, "PBE0-D3(BJ)": 61.4, "r²SCAN-D4": 55.2, "ωB97M(2)": 51.5, "CCSD(T)": 54.7}, {"member": "BiBr3 (X = Br)", "ωB97M-V": 75.7, "PBE0-D3(BJ)": 85.7, "r²SCAN-D4": 76.9, "ωB97M(2)": 76.0, "CCSD(T)": 78.1}, {"member": "BiI3 (X = I)", "ωB97M-V": 92.7, "PBE0-D3(BJ)": 105.7, "r²SCAN-D4": 93.3, "ωB97M(2)": 95.4, "CCSD(T)": 98.3}, {"member": "Bi(NMe2)3 (X = NMe2, dimethylamido)", "ωB97M-V": -27.9, "PBE0-D3(BJ)": -24.5, "r²SCAN-D4": -30.8, "ωB97M(2)": -26.1, "CCSD(T)": -21.0}, {"member": "Bi(NEtMe)3 (X = NEtMe, ethylmethylamido)", "ωB97M-V": -25.9, "PBE0-D3(BJ)": -23.1, "r²SCAN-D4": -30.3, "ωB97M(2)": -24.4, "CCSD(T)": -18.3}, {"member": "Bi(NEt2)3 (X = NEt2, diethylamido)", "ωB97M-V": -29.7, "PBE0-D3(BJ)": -27.5, "r²SCAN-D4": -35.6, "ωB97M(2)": -28.1}, {"member": "Bi(OMe)3 (X = OMe, methoxo)", "ωB97M-V": 2.7, "PBE0-D3(BJ)": 2.3, "r²SCAN-D4": 1.1, "ωB97M(2)": 3.5, "CCSD(T)": 5.7}, {"member": "Bi(OEt)3 (X = OEt, ethoxo)", "ωB97M-V": 2.3, "PBE0-D3(BJ)": 1.9, "r²SCAN-D4": 0.8, "ωB97M(2)": 4.3, "CCSD(T)": 6.7}, {"member": "Bi(OiPr)3 (X = OiPr, isopropoxo)", "ωB97M-V": 6.6, "PBE0-D3(BJ)": 4.5, "r²SCAN-D4": 2.9, "ωB97M(2)": 7.4, "CCSD(T)": 10.3}, {"member": "Bi(OtBu)3 (X = OtBu, tert-butoxo)", "ωB97M-V": 1.9, "PBE0-D3(BJ)": 1.4, "r²SCAN-D4": 0.3, "ωB97M(2)": 4.4}], "agreement": {"margin": 4.0, "all methods": {"on_each_member's_sign": {"agree": 11, "disagree": 0, "too_close_to_tell": 4}, "on_each_pair's_order": {"agree": 90, "disagree": 1, "too_close_to_tell": 14}}, "PBE0-D3(BJ) against ωB97M-V": {"on_each_member's_sign": {"agree": 12, "disagree": 0, "too_close_to_tell": 3}, "on_each_pair's_order": {"agree": 91, "disagree": 0, "too_close_to_tell": 14}, "mean_difference": 3.51, "mean_absolute_difference_as_percent_of_the_mean_size": 13.3, "mean_absolute_difference_in_changes_between_members_as_percent_of_their_mean_size": 10.5}, "r²SCAN-D4 against ωB97M-V": {"on_each_member's_sign": {"agree": 11, "disagree": 0, "too_close_to_tell": 4}, "on_each_pair's_order": {"agree": 91, "disagree": 0, "too_close_to_tell": 14}, "mean_difference": -3.22, "mean_absolute_difference_as_percent_of_the_mean_size": 12.1, "mean_absolute_difference_in_changes_between_members_as_percent_of_their_mean_size": 9.1}, "ωB97M(2) against ωB97M-V": {"on_each_member's_sign": {"agree": 12, "disagree": 0, "too_close_to_tell": 3}, "on_each_pair's_order": {"agree": 92, "disagree": 0, "too_close_to_tell": 13}, "mean_difference": 0.567, "mean_absolute_difference_as_percent_of_the_mean_size": 6.2, "mean_absolute_difference_in_changes_between_members_as_percent_of_their_mean_size": 5.7}, "CCSD(T) against ωB97M-V": {"on_each_member's_sign": {"agree": 11, "disagree": 0, "too_close_to_tell": 2}, "on_each_pair's_order": {"agree": 70, "disagree": 0, "too_close_to_tell": 8}, "mean_difference": 3.78, "mean_absolute_difference_as_percent_of_the_mean_size": 13.8, "mean_absolute_difference_in_changes_between_members_as_percent_of_their_mean_size": 9.1}}}, {"quantity": "the saddle point's enthalpy over the separate reactants at 298 K, in kJ/mol", "methods_and_checks": ["Single points, in Gaussian bases, on PBE0-D3(BJ) structures, with shared vibrational and spin–orbit terms. CCSD(T) is in a triple-zeta basis, with MP2's correction to quadruple zeta. A member may never have been made. The check that follows covers only the members that are marked as within it. A check on 9 measured activation energies (of β-hydride elimination from alkyls of B, Al and Ga, and of the decay of SiH4, Si2H6 and GeH4) missed its marks, as only 5 gave a saddle in PBE0. With ωB97M-V added for such saddles, 9 of the same cases give one, and ωB97M-V is off by a mean of 10 kJ/mol (6.3%), and most on Si2H6, whose saddle lies under its products. Its changes between like molecules are 83% off, and too few are clear for a verdict. Any complex of the two reactants isn't calculated here. Where a Lewis acid meets a base such as NH3 or H2O, the barrier from their complex can be higher by 100 kJ/mol or more."], "members": [{"member": "BiH3 (X = H)", "ωB97M-V": 156.5, "PBE0-D3(BJ)": 146.0, "r²SCAN-D4": 134.2, "ωB97M(2)": 159.7, "CCSD(T)": 165.6}, {"member": "BiMe3 (X = Me)", "ωB97M-V": 152.7, "PBE0-D3(BJ)": 143.6, "r²SCAN-D4": 130.9, "ωB97M(2)": 158.2, "CCSD(T)": 162.6}, {"member": "BiEt3 (X = Et)", "ωB97M-V": 159.8, "PBE0-D3(BJ)": 149.4, "r²SCAN-D4": 135.3, "ωB97M(2)": 164.0, "CCSD(T)": 169.1}, {"member": "BiPh3 (X = Ph)", "ωB97M-V": 136.9, "PBE0-D3(BJ)": 125.6, "r²SCAN-D4": 110.2, "ωB97M(2)": 139.5, "CCSD(T)": 143.7}, {"member": "BiF3 (X = F)", "note": "In enthalpy the saddle lies below the separate products, so parting those takes more than this barrier.", "ωB97M-V": 5.5, "PBE0-D3(BJ)": 0.7, "r²SCAN-D4": -5.0, "ωB97M(2)": 9.5, "CCSD(T)": 8.8}, {"member": "BiCl3 (X = Cl)", "note": "In enthalpy the saddle lies below the separate products, so parting those takes more than this barrier.", "ωB97M-V": 36.3, "PBE0-D3(BJ)": 32.0, "r²SCAN-D4": 22.8, "ωB97M(2)": 35.7, "CCSD(T)": 38.8}, {"member": "BiBr3 (X = Br)", "note": "PBE0-D3(BJ) gave no saddle here that could be followed down to both sides, so for this barrier the structures and vibrations of the saddle and the reactants are ωB97M-V's. In enthalpy the saddle lies below the separate products, so parting those takes more than this barrier.", "ωB97M-V": 54.6, "PBE0-D3(BJ)": 52.1, "r²SCAN-D4": 41.4, "ωB97M(2)": 55.0, "CCSD(T)": 56.7}, {"member": "BiI3 (X = I)", "note": "PBE0-D3(BJ) gave no saddle here that could be followed down to both sides, so for this barrier the structures and vibrations of the saddle and the reactants are ωB97M-V's. In enthalpy the saddle lies below the separate products, so parting those takes more than this barrier.", "ωB97M-V": 77.0, "PBE0-D3(BJ)": 75.4, "r²SCAN-D4": 62.7, "ωB97M(2)": 77.6, "CCSD(T)": 80.3}, {"member": "Bi(NMe2)3 (X = NMe2, dimethylamido)", "ωB97M-V": 0.8, "PBE0-D3(BJ)": -7.1, "r²SCAN-D4": -14.6, "ωB97M(2)": 2.1, "CCSD(T)": 3.5}, {"member": "Bi(NEtMe)3 (X = NEtMe, ethylmethylamido)", "ωB97M-V": 1.8, "PBE0-D3(BJ)": -6.0, "r²SCAN-D4": -13.6, "ωB97M(2)": 3.7, "CCSD(T)": 4.9}, {"member": "Bi(NEt2)3 (X = NEt2, diethylamido)", "note": "The saddle lies below the separate reactants, which first bind to each other.", "ωB97M-V": -1.9, "PBE0-D3(BJ)": -9.1, "r²SCAN-D4": -17.2, "ωB97M(2)": -0.1}, {"member": "Bi(OMe)3 (X = OMe, methoxo)", "ωB97M-V": 17.2, "PBE0-D3(BJ)": 10.9, "r²SCAN-D4": 1.1, "ωB97M(2)": 19.1, "CCSD(T)": 20.9}, {"member": "Bi(OEt)3 (X = OEt, ethoxo)", "ωB97M-V": 13.8, "PBE0-D3(BJ)": 7.5, "r²SCAN-D4": -1.9, "ωB97M(2)": 17.3, "CCSD(T)": 18.6}, {"member": "Bi(OiPr)3 (X = OiPr, isopropoxo)", "ωB97M-V": 18.1, "PBE0-D3(BJ)": 11.0, "r²SCAN-D4": 1.8, "ωB97M(2)": 20.3, "CCSD(T)": 21.8}, {"member": "Bi(OtBu)3 (X = OtBu, tert-butoxo)", "ωB97M-V": 19.3, "PBE0-D3(BJ)": 13.8, "r²SCAN-D4": 6.2, "ωB97M(2)": 23.7}], "agreement": {"margin": 4.0, "all methods": {"on_each_member's_sign": {"agree": 8, "disagree": 2, "too_close_to_tell": 5}, "on_each_pair's_order": {"agree": 93, "disagree": 0, "too_close_to_tell": 12}}, "PBE0-D3(BJ) against ωB97M-V": {"on_each_member's_sign": {"agree": 11, "disagree": 0, "too_close_to_tell": 4}, "on_each_pair's_order": {"agree": 94, "disagree": 0, "too_close_to_tell": 11}, "mean_difference": -6.84, "mean_absolute_difference_as_percent_of_the_mean_size": 12.0, "mean_absolute_difference_in_changes_between_members_as_percent_of_their_mean_size": 4.8}, "r²SCAN-D4 against ωB97M-V": {"on_each_member's_sign": {"agree": 8, "disagree": 1, "too_close_to_tell": 6}, "on_each_pair's_order": {"agree": 93, "disagree": 0, "too_close_to_tell": 12}, "mean_difference": -16.9, "mean_absolute_difference_as_percent_of_the_mean_size": 29.8, "mean_absolute_difference_in_changes_between_members_as_percent_of_their_mean_size": 7.4}, "ωB97M(2) against ωB97M-V": {"on_each_member's_sign": {"agree": 12, "disagree": 0, "too_close_to_tell": 3}, "on_each_pair's_order": {"agree": 94, "disagree": 0, "too_close_to_tell": 11}, "mean_difference": 2.46, "mean_absolute_difference_as_percent_of_the_mean_size": 4.5, "mean_absolute_difference_in_changes_between_members_as_percent_of_their_mean_size": 2.9}, "CCSD(T) against ωB97M-V": {"on_each_member's_sign": {"agree": 11, "disagree": 0, "too_close_to_tell": 2}, "on_each_pair's_order": {"agree": 71, "disagree": 0, "too_close_to_tell": 7}, "mean_difference": 4.95, "mean_absolute_difference_as_percent_of_the_mean_size": 7.7, "mean_absolute_difference_in_changes_between_members_as_percent_of_their_mean_size": 4.3}}}]}